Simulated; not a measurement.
{"formula": "C14H12O2S2", "space_group": "P-1", "property": "effective masses", "method": {"name": "r²SCAN+rVV10 without spin–orbit coupling or phonons, as the bare bands' conductivity masses, averaged over each edge's carriers at 300 K", "program": "The DFT code and BoltzTraP2 26.3.1"}, "notes": ["A carrier's mass is the harmonic mean over directions.", "The distance to the next band is the least at one k-point, among the states within 0.1 eV of the edge.", "Coordinates of k are in the reciprocal axes of the conventional cell.", "The remaining notes are on the crystal's structure and ground state.", "In a crystal of molecules, the gap in r²SCAN+rVV10 was typically 35 to 45% narrower than by G₀W₀ in our tests."], "caution": "Some of these results are doubtful; see the notes after them.", "values": {"electron_mass_mₑ": 4.6, "electron_masses_by_direction_mₑ": {"along c": 1.9, "normal to the ac plane": 12, "at 5° from a": 28}, "electron_density_of_states_mass_mₑ": 6.9, "effective_density_of_conduction_states_at_300_K_per_cm3": 4.5e+20, "conduction_bottom_at": "near k = (0.37, −0.2, 0.42)", "distance_to_the_next_conduction_band_eV": 0.03, "hole_mass_mₑ": 8.9, "hole_masses_by_direction_mₑ": {"at 5° from b": 3.9, "at 5° from the normal to the bc plane": 18, "at 9° from the normal to the ab plane": "over 50"}, "hole_density_of_states_mass_mₑ": 8.2, "effective_density_of_valence_states_at_300_K_per_cm3": 5.9e+20, "valence_top_at": "zone-boundary point k = (0.5, −0.5, 0.5)", "distance_to_the_next_valence_band_eV": 0.0}, "structure": {"cell": {"a": 7.611, "b": 8.44, "c": 10.301, "alpha": 100.96, "beta": 95.79, "gamma": 113.47}, "sites": [["C", "2i", 0.0052, 0.3251, 0.3878], ["C", "2i", 0.0217, 0.7883, 0.5253], ["C", "2i", 0.0485, 0.0976, 0.8531], ["C", "2i", 0.0557, 0.7007, 0.9525], ["C", "2i", 0.1467, 0.9347, 0.1541], ["C", "2i", 0.1421, 0.3375, 0.0553], ["C", "2i", 0.1543, 0.7125, 0.7121], ["C", "2i", 0.2011, 0.9314, 0.5381], ["C", "2i", 0.1904, 0.2314, 0.9569], ["C", "2i", 0.1994, 0.8342, 0.0562], ["C", "2i", 0.1965, 0.4827, 0.4081], ["C", "2i", 0.3029, 0.4899, 0.1571], ["C", "2i", 0.3352, 0.8527, 0.7237], ["C", "2i", 0.3588, 0.9636, 0.6368], ["H", "2i", 0.1004, 0.2404, 0.5537], ["H", "2i", 0.0904, 0.0195, 0.7771], ["H", "2i", 0.1824, 0.5977, 0.3832], ["H", "2i", 0.2194, 1.0188, 0.4709], ["H", "2i", 0.257, 0.04, 0.2353], ["H", "2i", 0.2737, 0.5202, 0.512], ["H", "2i", 0.2719, 0.6065, 0.184], ["H", "2i", 0.3503, 0.8559, 0.0583], ["H", "2i", 0.343, 0.258, 0.9624], ["H", "2i", 0.4384, 0.5279, 0.1189], ["H", "2i", 0.454, 0.8706, 0.801], ["H", "2i", 0.4982, 0.0756, 0.6458], ["O", "2i", 0.3444, 0.6211, 0.8898], ["O", "2i", 0.4375, 0.3862, 0.6178], ["S", "2i", 0.1382, 0.5759, 0.8298], ["S", "2i", 0.3793, 0.4483, 0.3174]], "relaxed_in": "r²SCAN+rVV10", "starting_structure": "a measured one from the Crystallography Open Database"}, "ground_state": {"method": "r²SCAN+rVV10", "program": "dft", "energy_above_hull_meV_per_atom": 227, "magnetic_order": "none"}, "notes_on_the_results": {"notes": ["HSE06 puts the valence top at zone-boundary point k = (0.5, −0.5, 0), so the holes' masses may differ from these.", "The remaining notes are on the crystal's structure and ground state.", "Its volume ends 6% smaller than in the measured structure from which it began. The calculation leaves out thermal and zero-point expansion."], "on_the_method": {"known_error": "We have no test on crystals of molecules or on bands as narrow as its electrons' and holes', whose masses depend strongly on the functional, and whose real carriers often hop as small polarons."}}, "run_times": {"this_property": ["r²SCAN+rVV10 single point with band energies, 6 runs (60 atoms, 18 k-points): from 13 s (bands at 155 k-points) to 1.8 min (bands at 320 k-points) on 16 vCPUs, summing to 4.0 min.", "BoltzTraP2, band interpolation and Boltzmann transport (60 atoms, 9 bands, 461 irreducible k-points): 6 s on 4 vCPUs (AMD EPYC).", "Together these used 65 vCPU-minutes."]}}